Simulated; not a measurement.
{"film": "amorphous Ga–Zn oxide (Ga:Zn = 1:1)", "defect": "one F in place of an O", "series": "F atoms in place of O in amorphous Ga–Zn oxide (Ga:Zn = 1:1), from site to site", "method": "Plane-wave PAW DFT in our DFT code, at the one k-point (¼, ¼, ¼) and at the film's own fixed lattice. r²SCAN found the structures, with the middle of a smooth cutoff at 330 eV in the searches and then at 540 eV. HSE06, DD-PBE0 and HISS are single points at those structures, at 510 eV. DD-PBE0 has 1/ε∞ = 0.306 of exact exchange, by the film's calculated ε∞, and HISS is a double range-separated hybrid. An even number of electrons was relaxed without spin, and then tested for a lower magnetic state in r²SCAN, but not in the hybrids. \"HSE06, relaxed\" is no single point, but has each structure converged again in HSE06. At each charge DFT relaxed starting structures about the site. Where a first round of those gave a form of the wanted sort, with an even number of electrons, a learned potential proposed more. The lowest form of that sort was taken, which needn't be the lowest in the cell. Where hops were searched, it then settled, step by step, into any lower minimum that it reaches with its charge kept, either over less than 0.2 eV or, if that minimum is no hop away, by a way no higher than its lowest hop. The film wasn't annealed about it. At +1 it's the ion F⁻ at the chosen O's site, or within 2.5 Å of it. At −1, r²SCAN searched for a form that traps two further electrons on metals, of which one lies within 4.2 Å of that site or of the ion. Where there is none, or the level (+1/−1) lies over the conduction edge, it's a shallow donor as far as this search shows, and any such trap is at most metastable. Its starts had the ion at or beside its site, so that form and level are for an ion that has had no time to diffuse away. Parting into a neutral vacancy and a distant ion is often lower, and is estimated apart, where both were calculated. That adds the vacancy's formation energy to that of the added ion that is its cell's lowest in r²SCAN, with no interaction or barrier. Charge 0 wasn't searched, since all three traps of one electron that we tested gave it to the band in a larger cell. A formation energy has the Fermi level at the same method's conduction edge, counts F from ½F₂ and O from ½O₂ at rest, and has Kumagai and Oba's correction for a charge's images. A level (q/q′) is the Fermi level at which those charges' lowest forms tie. Unless they say otherwise, levels are counted from the same method's conduction edge in the perfect cell, with its atoms at rest, so a positive one is in the band. The valence edge is that cell's highest filled level, and a level under it means that the holes would rather be in the band. Two charges' forms may lie at different places, and what is calculated from both then includes the energy of that move. The edges are from a 2×2×2 mesh through Γ. Electrons that spread over more than a quarter of the atoms are the band's, and give no value. Atoms' charges and spins, lengths and harmonic wavenumbers are r²SCAN's, the last with all but the defect's own atoms held. A free energy adds the ideal gases, those atoms' modes and an O₂'s spin states, less the chosen O's three modes for each O of the film that those atoms include or replace, and no other change in the film's vibrations or edges. To see whether the glass itself had relaxed, each of r²SCAN's forms was undone and relaxed, which can miss a gain. A form one hop away wasn't, and may include one. It's the end of a hop that was recorded, and others may end lower. In, Ga and Zn count as bonded to O, F or N within 2.65, 2.35 and 2.5 Å, and to Cl within 0.35 more. Two anions are bonded within 2.1 Å, or 2.3 with Cl. A metal's count of O leaves out an added O₂. Its bond to O is broken or made if it passes that length by 0.15 Å on both sides. Coordinates are in Å from the middle of the defect's anions, or from the O that has most of a lone hole, as are a form's distances to the chosen site and to other forms. The film's change leaves out any atom that is added or taken out, with its bonds.", "film's_making": "The film is modelled by 8 cubic, periodic and stoichiometric cells of 162 atoms, with no surface and no hydrogen of their own. A learned potential cooled each from a melt, at 10 K/ps from 1,900 to 700 K, at no pressure. r²SCAN relaxed the cells to zero pressure, though a cube keeps a shear stress of about 1 GPa, and aged them: it put a vacancy (neutral, and +2) or a proton at each O, or a hydride beside each metal atom, relaxed, undid that and relaxed again, and kept any form that was over 0.04 eV lower with no O–O or metal–metal bond. A wider search can still find lower ones. A sputtered or ALD film isn't made so, and its structure may differ.", "known_errors": "At 30 sites of ten such defects in three compositions, r²SCAN's search was repeated with up to twice the starts and other random shakes. Of their 55 forms, 51 kept their energy within 0.05 eV. The other four differed by 0.3 to 0.5 eV (20 to 35% of r²SCAN's mean gap), two each way, so a search can miss a lower form. The two that fell were among the five traps beside F or Cl, so the level (+1/−1) may well be too high, there by 0.15 eV. In cells four times as large, relaxed again in r²SCAN at the lower cutoff and with no new search, 55 formation energies moved by 0.13 eV, and 39 levels by 0.12 (root mean squares; both about 9% of that gap). Those of charged added O, of two holes and of two trapped electrons moved by up to 0.5. At the same structures, 16 r²SCAN levels differed in VASP by 0.04 eV, and 47 formation energies by 0.08 (root mean squares; 3 and 6% of that gap). From each method's conduction edge, 27 two-electron levels of added O, and of N, F or Cl in an O's place, lay on average 0.60 eV higher in r²SCAN than in the RPA with G₀W₀'s edge, and 0.42 higher in HSE06 (20 and 14% of G₀W₀'s gap). DD-PBE0's and HISS's differed from the RPA's by 2 and 4% of it (root mean squares).", "lab_check": "No energy or level of this defect in an amorphous film was compared with a measurement, so those and their trends with composition are unchecked. In crystals, the enthalpies of making ZnF₂ and GaF₃ from their metals' oxides and F₂, with O₂ given off, were compared with measured ones, at 298 K and with r²SCAN's harmonic modes. HSE06's were 2.5% off (0.05 eV for each F; a root mean square), within our bar of 0.2 eV, r²SCAN's and DD-PBE0's 3%, and HISS's 6%. In crystalline In₂O₃ and ZnO, r²SCAN's search found no form that traps further electrons. That agrees with measured films of In₂O₃ and (Mg,Zn)O, in which F is a shallow donor, though most of their F gives no carrier. HSE06's gap of amorphous InGaZnO₄ is 21% under measured ones, and DD-PBE0's and HISS's are 8 to 9% over.", "cell": {"atoms": "Ga36 Zn36 O90", "side_Å": 12.53, "film's_density_g/cm³": 5.17}, "site": "cell 2, site 102 (Ga3), an O that was chosen at random, apart from its cell's others", "that_O_in_the_perfect_film": {"its_metals_(and_how_many_O_each_has)": "Ga at 1.85 Å (4 O), Ga at 1.86 Å (4 O), Ga at 1.87 Å (4 O)", "Bader_charge_e": -1.34, "electron's_potential_energy_over_the_mean_at_O_eV": -0.48, "atoms_within_3.5_Å_of_it_xyz": "O 0.00 0.00 0.00; Ga 0.67 1.18 -1.24; Ga 1.11 -1.48 -0.22; Ga -0.94 0.67 1.47; O 0.71 -0.04 -2.63; O 0.88 -2.24 1.39; O 0.00 2.23 1.80; O -0.71 2.39 -1.42; O -2.51 1.24 0.70; O 2.09 2.03 -0.57; O 0.35 -2.54 -1.53; O -0.90 -0.60 2.80; O 2.17 0.07 2.23; O 2.89 -1.08 -0.52; Zn 2.12 1.88 1.36; O -1.82 -2.65 0.39; Zn -2.62 1.50 -1.22; Ga 0.94 -1.21 2.96; Ga -0.46 -1.62 -3.06"}, "cell's_gap_eV": {"r²SCAN": 1.89, "HSE06": 3.14, "DD-PBE0": 4.41, "HISS": 4.07, "HSE06, relaxed": 3.17}, "calculated_static_permittivity_in_the_correction": 10.8, "charges": [{"charge": "+1", "starting_structures": "23", "it_is": "a fluoride ion", "its_anions": [{"atom": "F", "its_metals_(and_how_many_O_each_has)": "Ga at 1.90 Å (3 O), Ga at 1.93 Å (3 O)", "Bader_charge_e": -0.78}], "from_the_chosen_site_Å": 0.14, "film's_change": {"furthest_move": "Ga by 0.73 Å", "move_over_0.5_Å": "1 Ga, 1 O and 1 Zn", "bonds_broken": "2 Zn–O", "bonds_made": "1 Ga–O and 1 Zn–O"}, "atoms_within_3.5_Å_xyz": "F 0.00 0.00 0.00; Ga 0.61 1.26 -1.29; Ga 1.13 -1.54 -0.28; O 0.61 -0.03 -2.59; O 0.79 -2.19 1.35; Ga -1.47 0.93 2.08; O -0.82 2.39 -1.38; O 1.98 2.06 -0.50; O -0.17 2.24 1.90; O 0.24 -2.51 -1.54; O -2.61 1.30 0.66; O -0.97 -0.65 2.81; O 2.10 0.10 2.21; O 2.84 -1.02 -0.58; Zn 1.97 1.91 1.42; Ga 0.85 -1.15 2.92; O -1.93 -2.60 0.37; Zn -2.74 1.50 -1.22", "its_own_atoms'_wavenumbers_cm⁻¹": [453, 374, 192], "formation_energy_eV": {"r²SCAN": -0.16, "HSE06": 0.12, "DD-PBE0": 0.62, "HISS": 0.48, "HSE06, relaxed": 0.13}, "of_which_the_images'_correction_in_r²SCAN_eV": 0.11, "to_add_for_a_free_energy_eV": {"against": "1 bar of F₂ and 0.2 bar of O₂", "100 °C": -0.06}}, {"charge": "−1", "starting_structures": "45, of which 23 shared their charge with a band, or had no bond to hold it", "it_is": "a fluoride ion, with two electrons trapped near it", "its_anions": [{"atom": "F", "its_metals_(and_how_many_O_each_has)": "Zn at 2.03 Å (3 O), Ga at 2.11 Å (4 O), Ga at 2.27 Å (5 O)", "Bader_charge_e": -0.81}], "trapped_electrons": {"of_the_highest_filled_level": "Ga with 3 O has 20% (and gains 0.63 e), Ga with 3 O has 19% (and gains 0.57 e)", "closest_of_those_metals": "Ga–Ga at 2.36 Å, against 2.88 in the perfect film"}, "from_the_chosen_site_Å": 2.48, "film's_change": {"furthest_move": "O by 1.09 Å", "move_over_0.5_Å": "3 O, 1 Ga and 3 Zn", "bonds_broken": "2 Ga–O and 4 Zn–O", "bonds_made": "4 Ga–O and 2 Zn–O"}, "atoms_within_3.5_Å_xyz": "F 0.00 0.00 0.00; Zn -1.38 1.21 0.88; Ga 1.40 -1.11 -1.13; Ga -1.77 -0.92 -1.10; O 0.02 -0.98 -2.37; O 2.46 0.41 -0.81; O -1.20 -2.39 -0.25; O -2.56 -0.44 0.73; Ga 2.27 1.18 0.94; O 0.99 2.48 0.64; O -1.89 0.74 -1.90; O 1.94 -2.18 0.32; O -0.84 1.52 2.68; Ga -1.85 -2.13 1.56; Ga -0.47 1.43 -2.98; Ga 2.73 -1.02 1.66; O -0.16 -2.54 2.20", "its_own_atoms'_wavenumbers_cm⁻¹": [350, 273, 196], "trapped_electrons'_Kohn–Sham_level_from_the_conduction_edge_eV": {"r²SCAN": -1.12, "HSE06": -1.92, "DD-PBE0": -3.06, "HISS": -2.6, "HSE06, relaxed": -1.91}, "formation_energy_eV": {"r²SCAN": 0.75, "HSE06": 0.53, "DD-PBE0": 0.02, "HISS": 0.27, "HSE06, relaxed": 0.52}, "of_which_the_images'_correction_in_r²SCAN_eV": 0.14, "to_add_for_a_free_energy_eV": {"against": "1 bar of F₂ and 0.2 bar of O₂"}}], "between_the_charges'_forms_in_r²SCAN_Å": {"+1 and −1": 2.6}, "levels_from_the_conduction_edge_eV": {"(+1/−1)": {"r²SCAN": 0.46, "HSE06": 0.21, "DD-PBE0": -0.3, "HISS": -0.11, "HSE06, relaxed": 0.19}}, "stablest_of_these_charges_at_the_conduction_edge,_before_any_hop": {"r²SCAN": "+1", "HSE06": "+1", "DD-PBE0": "−1", "HISS": "−1", "HSE06, relaxed": "+1"}, "those_methods_agree_on_it": false, "formation_energy_of_this_site's_bare_vacancy,_before_any_settling_elsewhere,_by_charge_eV": {"+2": {"r²SCAN": 5.16, "HSE06": 5.54, "DD-PBE0": 6.7, "HISS": 6.77, "HSE06, relaxed": 5.57}, "0": {"r²SCAN": 3.89, "HSE06": 3.71, "DD-PBE0": 3.81, "HISS": 4.07, "HSE06, relaxed": 3.7}}, "energy_of_filling_it_from_½F₂,_with_electrons_at_the_conduction_edge_eV": {"from charge 0 to +1": {"r²SCAN": -4.05, "HSE06": -3.59, "DD-PBE0": -3.19, "HISS": -3.59, "HSE06, relaxed": -3.57}, "from charge +2 to +1": {"r²SCAN": -5.33, "HSE06": -5.42, "DD-PBE0": -6.08, "HISS": -6.29, "HSE06, relaxed": -5.44}}, "if_it_parts_into_that_vacancy_and_a_distant_ion": {"added_ions_compared_in_this_cell": 2, "formation_energy_of_the_lowest_at_−1_eV": {"r²SCAN": -4.16, "HSE06": -4.21, "DD-PBE0": -4.85, "HISS": -4.96, "HSE06, relaxed": -4.22}, "its_sum_with_the_neutral_vacancy's_eV": {"r²SCAN": -0.28, "HSE06": -0.51, "DD-PBE0": -1.04, "HISS": -0.89, "HSE06, relaxed": -0.52}, "that_sum_over_the_searched_form_at_−1_eV": {"r²SCAN": -1.03, "HSE06": -1.04, "DD-PBE0": -1.07, "HISS": -1.16, "HSE06, relaxed": -1.04}, "level_(+1/−1)_with_that_sum,_from_the_conduction_edge_eV": {"r²SCAN": -0.06, "HSE06": -0.31, "DD-PBE0": -0.83, "HISS": -0.69, "HSE06, relaxed": -0.33}}, "notes": ["At charge −1 the ion lies 2.5 Å from its site, so that form may be better seen as an added ion near a neutral vacancy.", "At charge −1, the film doesn't go back once the defect is undone, but in r²SCAN stays 0.43 eV over where it began.", "In r²SCAN, HSE06 and relaxed HSE06 it's a shallow donor here, unless the ion can leave its site behind, and this form at −1 is at most metastable."], "note_on_the_runs": "A run of rough relaxations has up to four, with the time of all and the steps of the longest.", "run_times": ["rough r²SCAN relaxations of a search, in our DFT code, 36 runs (162 atoms): 111 to 4,065 s each on 4 vCPUs (AMD EPYC, Intel Xeon).", "relaxations with a learned potential, and not DFT (162 atoms): 5 s on one shared H100.", "r²SCAN relaxation and single point, in our DFT code, 4 runs (162 atoms): 174 to 387 s each on 8 vCPUs (AMD EPYC, Intel Xeon).", "single points in HSE06, DD-PBE0, HISS, with the search for lower states, in our DFT code, 3 runs (162 atoms): 38 to 49 s each on one H100.", "HSE06 relaxation and single point, in our DFT code, 3 runs (162 atoms): 22 to 27 s each on one H100.", "r²SCAN force constants by finite differences, in our DFT code, 3 runs (162 atoms): 312 to 437 s each on 8 vCPUs (Intel Xeon).", "the molecule F₂ in each method, with its modes, in our DFT code (2 atoms): 326 s on 8 vCPUs (Intel Xeon).", "the molecule O₂ in each method, in our DFT code (2 atoms): 79 s on one H200.", "single points in r²SCAN, HSE06, DD-PBE0, HISS, with the search for lower states, in our DFT code (162 atoms): 104 s on one H100.", "single points in HSE06, with the search for lower states, in our DFT code (162 atoms): 36 s on one H100."]}